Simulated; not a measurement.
{"material": "amorphous Mg₇₀Zn₂₇Au₃", "nominal_atomic_percent": {"Au": 3.0, "Mg": 70.0, "Zn": 27.0}, "how_its_cells_were_made": "The learned potential PET-MAD-S 1.6 cooled 6 melts of about 100 atoms (starting temperature 1100 to 1300 K) at 12 to 15 K/ps, with its pressure corrected to DFT's, to 45% of their starting temperature, and then to 300 K in a few ps. VASP, in r²SCAN at one k-point, without spin, then relaxed each glass's atoms and volume at 0 K. So fast a quench leaves more disorder than a real glass has, and the composition may really crystallise or unmix.", "cell": "Number 4 of 6. One cell's values scatter about the glass's.", "atoms_in_the_cell": {"Au": 4, "Mg": 71, "Zn": 27}, "structure": {"method": "A learned potential's quench, relaxed in r²SCAN by VASP.", "cubic_cell_side_angstrom": 12.652, "positions_angstrom": {"Au": [[6.69, 9.78, 7.69], [9.96, 8.64, 1.26], [4.8, 6.51, 10.18], [9.25, 0.75, 9.39]], "Mg": [[3.49, 0.54, 6.56], [3.23, 2.07, 3.86], [11.73, 1.39, 10.48], [10.37, 8.75, 3.9], [0.76, 2.36, 5.76], [1.12, 8.89, 8.62], [0.28, 3.69, 8.75], [12.63, 7.75, 1.99], [11.87, 11.22, 9.31], [11.74, 4.88, 4.29], [10.74, 2.08, 4.29], [0.36, 10.04, 4.04], [9.0, 4.49, 12.42], [9.92, 11.81, 11.63], [11.23, 1.02, 7.48], [12.17, 1.56, 0.69], [5.51, 4.34, 4.27], [8.36, 2.06, 7.08], [2.84, 8.31, 11.11], [4.37, 0.45, 9.87], [7.36, 6.78, 5.15], [2.07, 5.2, 3.76], [0.35, 7.38, 5.26], [5.17, 7.35, 0.15], [1.53, 0.77, 8.95], [11.86, 9.1, 11.84], [8.2, 7.22, 12.43], [4.4, 3.81, 9.68], [9.87, 3.48, 9.39], [0.79, 11.68, 6.54], [0.83, 4.87, 0.95], [5.56, 7.32, 7.75], [6.39, 8.69, 10.23], [6.79, 0.22, 12.55], [3.31, 6.75, 5.92], [6.46, 4.4, 7.08], [11.33, 9.38, 6.67], [4.52, 2.2, 12.35], [4.72, 6.93, 3.22], [8.03, 9.99, 5.29], [11.79, 6.36, 7.84], [10.68, 11.75, 4.77], [10.07, 6.38, 10.27], [2.5, 6.02, 8.77], [1.8, 10.29, 0.93], [5.94, 1.77, 2.54], [9.17, 11.29, 7.73], [11.46, 10.96, 1.62], [0.38, 6.34, 10.86], [7.04, 2.3, 10.2], [3.44, 3.62, 6.67], [3.96, 10.27, 8.34], [7.17, 11.55, 9.89], [4.6, 10.8, 11.84], [7.64, 10.09, 0.15], [0.66, 0.27, 3.21], [6.78, 5.34, 1.75], [8.75, 8.07, 7.97], [2.91, 11.21, 4.22], [9.32, 0.72, 1.73], [1.69, 3.04, 11.3], [3.91, 4.44, 1.54], [7.32, 5.56, 9.75], [7.98, 0.39, 4.4], [3.86, 12.51, 1.68], [6.3, 12.29, 6.94], [4.54, 9.62, 2.1], [5.08, 9.38, 5.36], [9.54, 6.15, 2.67], [8.45, 3.31, 2.89], [7.34, 8.46, 2.6]], "Zn": [[9.0, 5.39, 7.61], [10.96, 3.82, 1.74], [6.57, 11.5, 2.36], [7.17, 2.78, 0.43], [2.22, 2.11, 1.29], [3.01, 5.44, 11.78], [5.43, 2.05, 7.94], [9.36, 1.86, 11.9], [5.8, 1.98, 5.47], [11.03, 6.32, 0.23], [11.6, 3.95, 11.63], [0.1, 11.81, 11.9], [8.93, 10.81, 2.7], [8.96, 4.45, 5.25], [2.33, 0.36, 11.97], [2.11, 10.97, 10.39], [5.23, 12.42, 4.3], [2.6, 7.13, 1.28], [9.17, 9.26, 10.61], [10.14, 6.77, 5.65], [0.53, 2.96, 2.96], [2.21, 9.33, 6.14], [11.18, 8.59, 9.29], [5.89, 4.69, 11.93], [10.97, 3.73, 6.76], [1.08, 5.05, 6.45], [2.48, 8.32, 3.68]]}}, "density": {"method": "The volume that VASP's r²SCAN gave after the learned potential's quench.", "known_error": "Against 31 measured amorphous metals it was 3% high on average, and its root-mean-square error in a change was 9%.", "g_per_cm3": 3.51}, "resistivity": {"method": "Calculated by the Kubo–Greenwood formula, in r²SCAN without spin, by our plane-wave PAW DFT code, at 500 eV on a shifted 3×3×3 mesh. The formula's delta function is broadened to a half-width of 0.1 eV at 1/e of its height. The conductivity is averaged over the axes. The structure is VASP's relaxed one, with no thermal motion, so the temperature enters only by the Fermi function. Spin–orbit coupling, localisation beyond the cell, and a real sample's impurities, voids and surfaces are left out.", "known_error": "It narrowly missed our bar on 93 measured amorphous metals with under 40% of Mn, Fe and Co. It was about 10% low on average, and the root-mean-square error of the logarithm was 26% (32% among films), against 53% for one constant. By a split made afterwards, the 71 that are based on transition metals give 21% against 28%, with 83% of clearly different pairs in the right order, where our bar is 85%. All ten that measure over 300 µΩ cm came out at 0.4 to 0.7 of that. Only one of the 93 held nitrogen, and none was a boride or phosphide of an early transition metal.", "cautions": ["Some of these results are doubtful; see the notes after them."], "at_300_k_microohm_cm": 50.7, "at_other_broadenings_microohm_cm": {"0.05 eV": 57.6, "0.2 eV": 50.9, "0.4 eV": 58.2}, "notes_on_the_results": {"cautions": ["In this cell, the program found no broadening at which the conductivity is level at 300 K.", "Among the 16 checked alloys that were calculated at under 100 µΩ cm, one constant did nearly as well as this method (27% against 24%), and so good a conductor can need a larger cell."]}}, "density_of_states": {"method": "Our sums over the same levels, in r²SCAN without spin, by our plane-wave PAW DFT code, each broadened by exp(−x²/s²) with s = 0.15 eV, and counting both spins.", "known_error": "It wasn't checked against measurements. A measured Sommerfeld coefficient is larger than the bare one, by the electrons' coupling to vibrations and spins.", "at_the_fermi_level_per_ev_and_atom": 0.34}, "run_times": ["r²SCAN ground state and Kubo–Greenwood sums in our DFT code (102 atoms): 188 s on 16 vCPUs (AMD EPYC)."]}